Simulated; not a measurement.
{"formula": "Tl4CrSe4", "space_group": "C2/m", "property": "magnetic ground state among collinear orders", "method": {"name": "r²SCAN+rVV10", "program": "dft", "known_error": "On metals of V to Ni other than oxides and halides in our tests, it told rightly whether a magnet has a net moment or is an antiferromagnet in 82 of 96, made strong magnets' net moments 14% too large on average, and gave moments to 13 of 22 that have no magnetic order. Its competing phases and elements may have used any of our builds. Put on one zero, their energies agreed within 0.13 meV per atom in nine of ten, but about one magnetic run in fifty ended in another state."}, "notes": ["The moments are spins alone, and a site's is that within a sphere whose radius is about 0.4 of its atom's shortest bond.", "A label such as Se1 counts that element's sites, in the structure's order.", "The values with spin–orbit coupling rest on a further run, with no atom moved and the spins started along c. All the others leave it out.", "The polarisation is averaged over about 0.1 eV.", "Moments that are too large can reverse the polarisation's sign, as they do in iron.", "In our tests, without rVV10, r²SCAN made most magnetic metals' net moments too large, a few by over half. A weak moment can be several times too large, and even a large one may not be real."], "caution": "Some of these results are doubtful; see the notes after them.", "structure": {"cell": {"a": 14.045, "b": 3.982, "c": 9.608, "beta": 118.94}, "sites": [["Tl", "4i", 0.1903, 0, 0.7682], ["Tl", "4i", 0.4193, 0, 0.5863], ["Cr", "2a", 0, 0, 0], ["Se", "4i", 0.1591, 0, 0.2797], ["Se", "4i", 0.4077, 0, 0.0656]], "relaxed_in": "r²SCAN+rVV10", "starting_structure": "a calculated one from the Alexandria database"}, "values": {"magnetic_order": "ferromagnetic", "kind_of_order_is_decided_in_this_method": true, "net_moment_μB_per_formula_unit": 2.53, "magnetisation_T": 0.13, "site_moments_μB": {"Cr": 2.89, "Se1": -0.09, "Se2": -0.11}, "spin_polarisation_at_fermi_level_percent": 32, "with_spin_orbit": {"sizes_of_spin_moments_μB": {"Cr": 2.9}, "net_spin_moment_μB_per_formula_unit": 2.57}, "without_it_on_the_same_k_points": {"sizes_of_spin_moments_μB": {"Cr": 2.89}, "net_spin_moment_μB_per_formula_unit": 2.51}, "list_of_orders": [{"order": "parallel spins", "energy_meV_per_magnetic_atom": 0}, {"order": "spins opposed in none of the Cr–Cr pairs at 3.98 Å, all at 7.30 Å and all at 8.96 Å", "energy_meV_per_magnetic_atom": 10.1}, {"order": "spins opposed in none of the Cr–Cr pairs at 3.98 Å, none at 7.30 Å and half at 8.96 Å", "energy_meV_per_magnetic_atom": 13.2}, {"order": "spins opposed in none of the Cr–Cr pairs at 3.98 Å, none at 7.30 Å and all at 8.96 Å", "energy_meV_per_magnetic_atom": 26}, {"order": "spins opposed in all of the Cr–Cr pairs at 3.98 Å, half at 7.30 Å and half at 8.96 Å", "energy_meV_per_magnetic_atom": 62}]}, "ground_state": {"method": "r²SCAN+rVV10", "program": "dft", "energy_above_hull_meV_per_atom": 47}, "notes_on_the_results": {"notes": ["By their coarse meshes of k-points, the list's energies can be several meV off.", "This is the lowest state found from seven collinear starts. The list's distances and energies, per Cr, are from rougher runs with fewer k-points, on the structure relaxed from parallel spins. With the two compared states relaxed and with the full k-points, the best other state lies 4.3 meV per Cr higher. The list leaves out further states, from +29 up."]}}